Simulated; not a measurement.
{"formula": "Nd2Te3", "space_group": "Pnma", "property": "surface energy and band edges", "of": {"face": "(1 0 1)", "termination": "Te, with Te at 0.12 Å and NdTe at 0.96 Å beneath it as cut"}, "method": {"name": "r²SCAN+rVV10 on a slab, with HSE06 for the band edges that are marked so", "program": "our DFT code", "known_error": "In our tests on ten faces, ionisation energies were on average 0.4 eV off in HSE06 and 0.8 in r²SCAN, and up to 1.1 and 1.7 too low (MgO), and seven faces' affinities 0.3 and 0.4 eV off on average, and up to 0.9 and 1.2; the surface energy is untested."}, "notes": ["The cut breaks 13.2 Nd–Te (3.18 to 3.73 Å) bonds per nm², for the two new faces together.", "The band edges leave out the 4f levels of Nd, which may really lie in the gap and set the ionisation energy or the affinity.", "Spin–orbit coupling is left out, which can narrow the gap, and move a band edge by tenths of an eV if that has Te character.", "The slab is bare and stoichiometric. A learned potential (PET-OMat) chose its cut and starting positions, from which r²SCAN+rVV10 relaxed it, with its middle held. A reconstruction may have been missed.", "The remaining notes are on the crystal's structure and ground state.", "Nd is calculated as trivalent, with its 4f electrons held in the core, so their moment and levels are left out. Its PAW file is pslibrary's, regenerated with an added f projector that was set by agreement with VASP.", "Without spin–orbit coupling, a narrow gap in r²SCAN+rVV10 of a compound of Sb, Te, Hg or Tl can be too wide as well as too narrow."], "caution": "The crystal's structure or ground state is in some doubt; see the notes after the results.", "values": {"surface_energy_J_per_m2": 0.68, "ionisation_energy_eV": 5.32, "electron_affinity_eV": 5.18, "ionisation_energy_hse06_eV": 5.46, "electron_affinity_hse06_eV": 5.09, "gap_at_face_eV": 0.14, "tensile_surface_stress_averaged_over_directions_N_per_m": 0.9, "outer_atoms_move_out_from_slab_middle_A": {"Te": 0.06}}, "structure": {"cell": {"a": 12.294, "b": 4.411, "c": 11.982}, "sites": [["Nd", "4c", 0.0166, 0.25, 0.1874], ["Nd", "4c", 0.1961, 0.25, 0.4985], ["Te", "4c", 0.1193, 0.25, 0.9428], ["Te", "4c", 0.2748, 0.25, 0.1982], ["Te", "4c", 0.4569, 0.25, 0.8764]], "relaxed_in": "r²SCAN+rVV10", "starting_structure": "a measured one from the Crystallography Open Database", "slab": {"atoms": 60, "thickness_A": 25.7, "surface_cell": {"a": 4.41, "b": 17.17, "gamma": 90.0}}}, "ground_state": {"method": "r²SCAN+rVV10", "program": "our DFT code", "energy_above_hull_meV_per_atom": 0, "magnetic_order_without_4f_moments": "none"}, "notes_on_the_results": {"notes": ["Another cut of this face gives 0.64 J/m².", "The remaining notes are on the crystal's structure and ground state.", "Learned potentials relaxed some other structures of this formula and put them higher, and DFT didn't calculate them, so one may still be lower.", "A further run in VASP shows that spin–orbit coupling may open, close or invert a gap in the ground state."]}, "run_times": {"this_property": ["The learned potential PET-OMat, first guess at the structure, which DFT may not use (20 atoms): 14 s on 4 vCPUs (Intel Xeon).", "The learned potential PET-OMat, screening and relaxations of candidate slabs, 4 runs (at most 128 atoms): from 58 s (1 face) to 4.8 min (13 faces) on 16 vCPUs (AMD EPYC), summing to 7.9 min.", "Our DFT code, r²SCAN+rVV10 relaxation in a fixed cell, 8 runs (10 k-points, cell with vacuum): from 26 s (20 atoms, 5 steps) to 80 s (40 atoms, 5 steps) on 16 vCPUs, summing to 7.0 min.", "Our DFT code, r²SCAN+rVV10 single point, 13 runs: from 7 s (20 atoms, 63 k-points) to 74 s (60 atoms, 14 k-points, cell with vacuum) on 16 vCPUs, summing to 6.3 min.", "Our DFT code, r²SCAN+rVV10 single point, 2 runs (20 atoms, 8 k-points, cell with vacuum): 30 to 35 s each on 4 vCPUs (Intel Xeon).", "Our DFT code, r²SCAN+rVV10 single point with band energies, 4 runs (bands at 21 k-points, cell with vacuum): from 44 s (40 atoms, 21 k-points) to 2.4 min (60 atoms, 14 k-points) on 16 vCPUs (AMD EPYC), summing to 6.3 min.", "Our DFT code, r²SCAN+rVV10 single point with band energies (20 atoms, 32 k-points, bands at 1 k-point): 43 s on 4 vCPUs (Intel Xeon).", "Our DFT code, HSE06 single point, 3 runs: from 2.3 min (20 atoms, 20 k-points) to 63 min (40 atoms, 4 k-points, cell with vacuum) on 32 vCPUs (Intel Xeon), summing to 2.1 h.", "Our DFT code, HSE06 single point, 2 runs (20 atoms, 8 k-points, cell with vacuum): 7.4 to 8.0 min each on 16 vCPUs (AMD EPYC).", "Our DFT code, HSE06 single point with band energies, 2 runs (20 atoms, 20 k-points, bands at 5 k-points): 5.0 to 7.1 min each on 32 vCPUs (AMD EPYC).", "Together these used 84 vCPU-hours.", "These runs were for 4 cuts of its faces together."]}}